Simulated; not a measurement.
{"formula": "Ta4W3Fe", "space_group": "Pmmm", "property": "surface energy and work function", "of": {"face": "(0 1 1)", "terminations": ["half a plane of TaFe, with TaW at 1.00 Å beneath it as cut", "half a plane of TaFe, with TaW at 1.00 Å beneath it as cut"]}, "method": {"name": "r²SCAN on a slab", "program": "dft", "known_error": "In our r²SCAN tests on four faces of Fe and Ni, work functions were 0.25 to 1.0 eV too low, and Fe's mean surface energy matched measurement; other magnets' are untested."}, "notes": ["The slab was started in the crystal's magnetic order, and no other was tried at the face.", "The surface stress is rough: in our test on one face of a metal, it went from 0.8 to 1.9 N/m with the mesh and the thickness.", "The moments are sizes, for each element's outermost atoms, however deep those lie. Each is within a sphere whose radius is about 0.4 of its atom's shortest bond, so a change in that bond at the face changes the value by that alone.", "The cut leaves half of one plane on each side, and a face that ends in a whole plane can have very different values.", "The cut breaks 24.8 Ta–W (2.77 to 2.79 Å), 12.4 Ta–Fe (2.70 to 2.77 Å), 12.4 Ta–Ta (3.13 to 3.23 Å), 6.2 W–Fe (3.15 Å) and 6.2 W–W (3.21 Å) bonds per nm², for the two new faces together.", "The slab's two sides end in the same planes, but their atoms may lie differently, so its energy and stress are their means, and any pair of numbers has one for each.", "The slab is bare and stoichiometric. A learned potential (PET-OMat) chose its cut and starting positions, from which r²SCAN relaxed it, with its middle held. A reconstruction may have been missed, and no other thickness was tried.", "The values leave out spin–orbit coupling.", "The remaining notes are on the crystal's structure and ground state.", "r²SCAN puts the magnetic metals Cr, Fe and Co too low in energy beside many of their compounds, so one that has been made can seem unstable, most of all where that element is among its competing phases.", "r²SCAN can give a metal moments that are too large, or that the real one lacks, and can choose the wrong order."], "structure": {"cell": {"a": 3.209, "b": 4.514, "c": 8.974}, "sites": [["Ta", "1a", 0, 0, 0], ["Ta", "1c", 0, 0, 0.5], ["Ta", "2r", 0, 0.5, 0.2578], ["W", "1f", 0.5, 0.5, 0], ["W", "2s", 0.5, 0, 0.2544], ["Fe", "1h", 0.5, 0.5, 0.5]], "relaxed_in": "r²SCAN", "starting_structure": "a calculated one from the Alexandria database", "slab": {"atoms": 48, "thickness_A": 12.1, "surface_cell": {"a": 3.21, "b": 20.09, "gamma": 90.0}}}, "values": {"mean_surface_energy_J_per_m2": 3.35, "work_function_eV": [3.99, 4.02], "mean_tensile_surface_stress_averaged_over_directions_N_per_m": 2.5, "outer_atoms_move_out_from_slab_middle_A": [{"Fe": -0.21, "Ta": -0.17}, {"Fe": -0.24, "Ta": -0.12}], "moment_within_spheres_of_topmost_atoms_μB": [{"Fe": 2.86}, {"Fe": 2.89}], "their_moment_within_spheres_in_the_crystal_μB": [{"Fe": 1.59}, {"Fe": 1.59}]}, "ground_state": {"method": "r²SCAN", "program": "dft", "energy_above_hull_meV_per_atom": 42, "magnetic_order": "antiferromagnetic"}, "notes_on_the_results": {"notes": ["Another cut of this face gives 3.32 J/m², as the mean of its two sides."]}, "run_times": {"this_property": ["The learned potential PET-OMat, first guess at the structure, which DFT may not use (16 atoms): 9 s on 4 vCPUs (Intel Xeon).", "The learned potential PET-OMat, screening and relaxations of candidate slabs, 3 runs (at most 96 atoms): from 33 s (1 face) to 2.2 min (12 faces) on 16 vCPUs, summing to 3.4 min.", "r²SCAN relaxation in a fixed cell, 4 runs (spin-polarised, cell with vacuum): from 35 s (16 atoms, 96 k-points, 5 steps) to 6.3 min (48 atoms, 24 k-points, 9 steps) on 16 vCPUs, summing to 17 min.", "r²SCAN single point, 7 runs (spin-polarised): from 52 s (16 atoms, 867 k-points) to 3.8 min (48 atoms, 68 k-points, cell with vacuum) on 16 vCPUs, summing to 15 min.", "Together these used 9.5 vCPU-hours.", "These runs were for 4 cuts of its faces together."]}}